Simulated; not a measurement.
{"title": "Later ligand exchange, on amorphous InGaZnO₄ with 6.9 OH per nm²: first Zr(NMe₂)₄ binds at O–H and loses NMe₂ as HNMe₂; and in this step the grafted group loses NMe₂ as HNMe₂ to another O–H", "sort": "later ligand exchange", "process": "Steps of this sort occur in a precursor's half-cycle of atomic layer deposition. These molecules and this surface are one of many combinations that were calculated for comparison, and need not be a working process.", "equation": "O–H* + O–Zr(NMe₂)₃* → (O)₂Zr(NMe₂)₂* + HNMe₂", "notation": "A star marks what is bound to the surface. The atoms before a grafted atom count the surface's hydrogens that its ligands have taken, and it may be bonded to more. NMe₂ is dimethylamido.", "surface": "amorphous InGaZnO₄ with 6.9 OH per nm², carrying the product of O–H* + Zr(NMe₂)₄ → O–Zr(NMe₂)₃* + HNMe₂. Its Zr atom is bonded to one O and one OH of the face's own", "molecules": ["Zr(NMe₂)₄, tetrakis(dimethylamido)zirconium (TDMAZ)", "HNMe₂, dimethylamine"], "series": [{"series": "on several surfaces: first Zr(NMe₂)₄ binds at X–H and loses NMe₂ as HNMe₂; and in this step the grafted group loses NMe₂ as HNMe₂ to another X–H", "what_changes": "the surface", "here": "amorphous InGaZnO₄ with 6.9 OH per nm²"}, {"series": "on amorphous InGaZnO₄ with 6.9 OH per nm²: first M(NMe₂)₄ binds at O–H and loses NMe₂ as HNMe₂; and in this step the grafted group loses NMe₂ as HNMe₂ to another O–H", "what_changes": "the central atom M", "here": "Zr"}, {"series": "on amorphous InGaZnO₄ with 6.9 OH per nm²: first ZrL₄ binds at O–H and loses L as HL; and in this step the grafted group loses L as HL to another O–H", "what_changes": "the ligand L", "here": "NMe₂"}, {"series": "on amorphous InGaZnO₄ with 6.9 OH per nm²: first a precursor of Zr binds at O–H and loses NMe₂ as HNMe₂; and in this step the grafted group loses NMe₂ as HNMe₂ to another O–H", "what_changes": "the rest of the precursor", "here": "Zr(NMe₂)₄"}, {"series": "on amorphous InGaZnO₄ with 6.9 OH per nm²: Zr(NMe₂)₄ loses one NMe₂ after another, the first as it arrives from the gas", "what_changes": "the number of ligands already lost", "here": 1}], "method": {"slab": "The slab was cut from a glass that the learned potential PET-MAD-S 1.6 quenched from the melt, and that r²SCAN+rVV10 relaxed to zero stress. Its lower part is held, and carries three split water molecules. That potential placed the water, and annealed the slab, and r²SCAN+rVV10 then chose among several forms. This is one patch of 1.2 nm² of one glass, whose sites differ from each other and from other patches'. For this record DFT relaxed all but the 49 held atoms of the slab's 132 (Ga₁₂In₁₂Zn₁₂ZrC₆H₃₁N₃O₅₅), in a periodic cell of 10.83 by 10.76 Å at 88° (1.16 nm²) that is 27.5 Å high.", "dft": "Plane-wave PAW DFT in our DFT code, with a cutoff of 540 eV (around which the plane waves fade out), the Γ point alone, Gaussian smearing of 0.01 eV and a dipole correction. Each gas is one molecule in a box, at the same cutoff. Structures were converged on r²SCAN+rVV10's own forces, to 0.03 eV/Å unless a doubt says otherwise, by our optimiser, in which a learned potential only chooses the next point. Each energy is then a single point with a search for lower electronic states, magnetic ones included. The values in HSE06-D3(BJ), rev-vdW-DF2 and RPBE are such single points on r²SCAN+rVV10's structures, and not those methods' own minima or saddles. RPBE has no dispersion term, so can put a state that dispersion binds, as it does a large adsorbed molecule, far too high.", "search": "Paths were searched with the potential PET-MAD (PET-MAD-S 1.6, learned from r²SCAN without spin), with D3(BJ) added. From 15 choices of reacting atoms it relaxed 283 poses with the bonds half made, tried to climb from 38 of them to saddles, and drove the bonds from 20 other starts, and found 25 paths, repeats included. The choices were of these sorts: at an OH bonded to one Ga and one Zr, with that group's own hydrogen; at an OH bonded to two Zn, with that group's own hydrogen; at an O atom bonded to two Ga and one Zn, with the proton of a neighbour, an OH bonded to two Zn; at an O atom bonded to one Ga, one In and one Zn, with the proton of a neighbour, an OH bonded to two Zn. A second learned potential made 187 further searches for saddles. 5 of the lowest paths were then tried in DFT. The record gives one that runs downhill from the gas if there is one, and otherwise the lowest, preferring those without side reactions. Each saddle has a negative curvature in DFT, and was followed down on both sides. A lower path, or another reaction altogether, may exist.", "zero_point_terms": "They are harmonic, from the vibrations of 19 atoms at and around the reacting bonds, with all the others held. Each is for r²SCAN+rVV10's own states, and needn't suit a method whose value is between others.", "warnings": "The optimiser's points go through the program's interface for dynamics, which can warn of a trajectory's energy whenever the search jumps to an unrelated structure. A real change of electronic state at a given structure shows against its single point, and is then listed as a doubt."}, "known_errors": ["This sort of step missed our check against measurements. Against 4 measured apparent activation energies, of silanes with silica's OH and of water with Al–CH₃, with zero-point terms added, r²SCAN+rVV10 was off by 0.27 eV on average (31% of their mean size), and too low in 2. On the same structures the error was 0.26 eV (30%) in HSE06-D3(BJ), 0.28 eV (33%) in rev-vdW-DF2, 0.48 eV (56%) in RPBE. Of 5 differences over 0.3 eV between those cases, r²SCAN+rVV10 had the right sign in 3, and was off by 0.45 eV (55%) on average. One reference was measured in supercritical CO₂, and one is our slope through two measured rates. No barrier of a metal precursor, or on a nitride, was checked. As a rough test of energies, one molecule's ligand exchanges in r²SCAN+rVV10 released this share of a whole cycle's measured heat, which includes the film's condensation: 72% for Al₂O₃.", "In 97 random steps of this kind, searched with one potential, a second search with twice the tries found a path more than 0.1 eV lower, or one with no barrier, in 16, where barriers averaged 0.9 eV. Three slower ones hadn't ended, and neither search can find a mechanism that wasn't among its routes.", "On our structures, mostly of non-metals, VASP's single points repeated 133 of r²SCAN+rVV10's barriers to 0.008 eV on average (1% of their mean size), and 159 reaction energies to 0.012 eV (1%). A finer k-mesh moved such values by under 0.01 eV on average (under 1%), and by 0.17 eV at most.", "Energies are electronic ones, extrapolated to no smearing, with no zero-point, thermal or entropy terms and no spin–orbit coupling. They hold for this slab and coverage, and the slab's size wasn't varied for this case."], "doubts": ["Some of these results are doubtful; see the notes after them."], "reacting_bonds": {"site_and_mechanism": "at an OH bonded to two Zn, with that group's own hydrogen", "bonds_to_form": ["H98–N116", "Zr105–O61"], "bonds_to_break": ["O61–H98"], "bonds_free_to_break_or_stay": ["Zr105–N116"]}, "outcome": "Two saddles were found on the path. The path's largest rise is from the path's end to the products apart.", "values": [{"quantity": "barrier", "definition": "The energy of saddle 2 less that of intermediate 1. It's the path's largest rise from a minimum to a later saddle.", "eV": {"r²SCAN+rVV10": 0.03, "HSE06-D3(BJ)": 0.07, "rev-vdW-DF2": 0.03, "RPBE": 0.09}, "agreement": "The slab's 3 methods with dispersion span 0.04 eV.", "zero_point_term_to_add_eV": {"r²SCAN+rVV10": 0.01}}, {"quantity": "reverse barrier, with further reactions", "definition": "The energy of saddle 1 less that of the path's end. It's the largest such rise on the way back from the path's end. In HSE06-D3(BJ), another of the path's saddles or minima gives a larger value, which is the one given. It isn't that of the equation as written, since other bonds have changed too (in the path's end, Zr105–N107 parted).", "eV": {"r²SCAN+rVV10": 0.72, "HSE06-D3(BJ)": 0.79, "rev-vdW-DF2": 0.72, "RPBE": 0.94}, "agreement": "The slab's 3 methods with dispersion span 0.07 eV, or 10% of r²SCAN+rVV10's value.", "zero_point_term_to_add_eV": {"r²SCAN+rVV10": -0.16}}, {"quantity": "largest rise, with further reactions", "definition": "Each method's own largest rise from one state to a later one, between the reactants and the products, among the states that it calculated. In r²SCAN+rVV10 it's from the path's end to the products apart. It isn't that of the equation as written, since other bonds have changed too (in the path's end, Zr105–N107 parted).", "eV": {"r²SCAN+rVV10": 0.85, "HSE06-D3(BJ)": 0.89, "rev-vdW-DF2": 0.77, "RPBE": 0.12}, "agreement": "The slab's 3 methods with dispersion span 0.12 eV, or 14% of r²SCAN+rVV10's value.", "zero_point_term_to_add_eV": {"r²SCAN+rVV10": -0.08}}, {"quantity": "reaction energy", "definition": "The energy of the products apart less that of the surface before the step. It's negative where the step releases energy. The surface after was relaxed from this path's end, and may not be in its lowest form.", "eV": {"r²SCAN+rVV10": 0.13, "HSE06-D3(BJ)": 0.06, "rev-vdW-DF2": -0.05, "RPBE": -0.78}, "agreement": "The slab's 3 methods with dispersion disagree on the sign, and span 0.18 eV, or 138% of r²SCAN+rVV10's value. RPBE, without dispersion, has the opposite sign to r²SCAN+rVV10.", "zero_point_term_to_add_eV": {"r²SCAN+rVV10": -0.02}}, {"quantity": "reaction energy before anything leaves, with further reactions", "definition": "The energy of the path's end less that of the surface before the step. It isn't that of the equation as written, since other bonds have changed too (in the path's end, Zr105–N107 parted).", "eV": {"r²SCAN+rVV10": -0.72, "HSE06-D3(BJ)": -0.83, "rev-vdW-DF2": -0.81, "RPBE": -0.9}, "agreement": "The slab's 3 methods with dispersion agree on the sign, and span 0.11 eV, or 15% of r²SCAN+rVV10's value. RPBE, without dispersion, has the same sign as r²SCAN+rVV10.", "zero_point_term_to_add_eV": {"r²SCAN+rVV10": 0.06}}, {"quantity": "desorption energy of what leaves, with further reactions", "definition": "The energy of the products apart less that of the path's end. It includes the surface's relaxation afterwards, and no barrier to it was searched for. It isn't that of the equation as written, since other bonds have changed too (in the path's end, Zr105–N107 parted).", "eV": {"r²SCAN+rVV10": 0.85, "HSE06-D3(BJ)": 0.89, "rev-vdW-DF2": 0.77, "RPBE": 0.12}, "agreement": "The slab's 3 methods with dispersion agree on the sign, and span 0.12 eV, or 14% of r²SCAN+rVV10's value. RPBE, without dispersion, has the same sign as r²SCAN+rVV10.", "zero_point_term_to_add_eV": {"r²SCAN+rVV10": -0.08}}], "notes": ["A separate search over sites and conformers found no product of this equation alone that lies more than 0.05 eV below this path's.", "No rate is given, since the barrier or the vibrations that were calculated don't support one."], "states": {"about": "All of these are r²SCAN+rVV10's, unless a key names another method. An atom's number is its place in the cell, and a bonded neighbour is any atom within about 1.3 times the sum of the covalent radii, which at a saddle can be a mere contact. Energies count from the surface before the step, with any arriving gas far away. An imaginary wavenumber is from DFT's curvature along a direction that the optimiser's model gave, so its size is a lower limit. Stiff vibrations are the harmonic ones above 1300 cm⁻¹, of the atoms around the reacting bonds alone. A slab's gap and edges are those of the whole thin slab at its k-points, surface states and underside included, so they aren't the material's own. Where a molecule has no bound empty level, its LUMO is a state of its box. The dipole is the whole cell's, and is positive where its positive end is on top.", "in_order": [{"state": "the surface before the step", "is": "a minimum", "energy_eV": 0.0, "lengths_Å": {"H98–N116": 1.91, "Zr105–O61": 4.06, "O61–H98": 0.98, "Zr105–N116": 2.12}, "bonded_neighbours_Å": {"O61": "H98 0.98, Zn75 1.96, Zn60 1.96", "H98": "O61 0.98", "Zr105": "O97 1.92, O66 2.23, N125 2.07, N116 2.12, N107 2.32", "N116": "C117 1.45, C115 1.46, Zr105 2.12"}, "bader_charges_e": {"O61": -1.28, "H98": 0.6, "Zr105": 2.48, "N116": -1.26}, "gap_eV": {"r²SCAN+rVV10": 1.11, "HSE06-D3(BJ)": 2.02}, "band_edges_from_the_vacuum_eV": {"r²SCAN+rVV10": {"highest_filled": -4.66, "lowest_empty": -3.55}, "HSE06-D3(BJ)": {"highest_filled": -5.26, "lowest_empty": -3.23}}, "dipole_e_Å": -0.07}, {"state": "the path's start", "is": "a minimum", "energy_eV": -0.02, "lengths_Å": {"H98–N116": 1.55, "Zr105–O61": 3.62, "O61–H98": 1.05, "Zr105–N116": 2.16}, "other_bonds_since_the_reactants": "O66–Ga81 parted"}, {"state": "saddle 1", "is": "a saddle", "energy_eV": 0.0, "lengths_Å": {"H98–N116": 1.33, "Zr105–O61": 3.63, "O61–H98": 1.16, "Zr105–N116": 2.21}, "angles_deg": {"O61–H98–N116": 173, "Zr105–N116–H98": 101, "H98–O61–Zr105": 37, "N116–Zr105–O61": 42}, "imaginary_wavenumber_per_cm": 379, "bonded_neighbours_Å": {"O61": "H98 1.16, Zn75 1.91, Zn60 1.94", "H98": "O61 1.16, N116 1.33", "Zr105": "O97 1.95, O66 2.00, N125 2.07, N116 2.21, N107 2.43", "N116": "H98 1.33, C115 1.46, C117 1.46, Zr105 2.21"}, "bader_charges_e": {"O61": -1.27, "H98": 0.57, "Zr105": 2.52, "N116": -1.23}, "gap_eV": {"r²SCAN+rVV10": 1.01, "HSE06-D3(BJ)": 1.94}, "dipole_e_Å": 0.0, "other_bonds_since_the_reactants": "O66–Ga81 parted"}, {"state": "intermediate 1", "is": "a minimum", "energy_eV": -0.08, "lengths_Å": {"H98–N116": 1.08, "Zr105–O61": 3.67, "O61–H98": 1.52, "Zr105–N116": 2.3}, "bonded_neighbours_Å": {"O61": "Zn75 1.89, Zn60 1.92", "H98": "N116 1.08", "Zr105": "O97 1.94, O66 1.98, N125 2.07, N116 2.30, N107 2.39", "N116": "H98 1.08, C115 1.47, C117 1.47, Zr105 2.30"}, "bader_charges_e": {"O61": -1.27, "H98": 0.51, "Zr105": 2.52, "N116": -1.21}, "gap_eV": {"r²SCAN+rVV10": 1.5, "HSE06-D3(BJ)": 2.52}, "dipole_e_Å": 0.2, "other_bonds_since_the_reactants": "O66–Ga81 parted"}, {"state": "saddle 2", "is": "a saddle", "energy_eV": -0.05, "lengths_Å": {"H98–N116": 1.04, "Zr105–O61": 3.21, "O61–H98": 1.71, "Zr105–N116": 2.35}, "angles_deg": {"O61–H98–N116": 145, "Zr105–N116–H98": 94, "H98–O61–Zr105": 55, "N116–Zr105–O61": 54}, "imaginary_wavenumber_per_cm": 30, "bonded_neighbours_Å": {"O61": "Zn75 1.90, Zn60 1.91", "H98": "N116 1.04", "Zr105": "O97 1.95, O66 1.98, N125 2.07, N116 2.35, N107 2.44", "N116": "H98 1.04, C117 1.47, C115 1.47, Zr105 2.35"}, "bader_charges_e": {"O61": -1.28, "H98": 0.47, "Zr105": 2.52, "N116": -1.17}, "gap_eV": {"r²SCAN+rVV10": 1.55, "HSE06-D3(BJ)": 2.49}, "dipole_e_Å": 0.13, "other_bonds_since_the_reactants": "O66–Ga81 parted"}, {"state": "the path's end", "is": "a minimum", "energy_eV": -0.72, "lengths_Å": {"H98–N116": 1.03, "Zr105–O61": 2.07, "O61–H98": 2.73, "Zr105–N116": 2.41}, "bonded_neighbours_Å": {"O61": "Zn75 1.96, Zn60 2.00, Zr105 2.07", "H98": "N116 1.03", "Zr105": "O97 1.93, O61 2.07, O66 2.07, N125 2.07, N116 2.41", "N116": "H98 1.03, C115 1.47, C117 1.47, Zr105 2.41"}, "bader_charges_e": {"O61": -1.31, "H98": 0.44, "Zr105": 2.55, "N116": -1.14}, "gap_eV": {"r²SCAN+rVV10": 0.85, "HSE06-D3(BJ)": 1.78}, "dipole_e_Å": -0.17, "other_bonds_since_the_reactants": "O66–Ga81 and Zr105–N107 parted"}, {"state": "the surface after the step", "is": "a minimum", "lengths_Å": {"Zr105–O61": 2.05}, "stiff_vibrations_per_cm": [3521], "bonded_neighbours_Å": {"O61": "Zn60 1.97, Zn75 1.99, Zr105 2.05", "Zr105": "O97 1.96, O66 2.03, O61 2.05, N125 2.04, N107 2.78"}, "bader_charges_e": {"O61": -1.3, "Zr105": 2.52}, "gap_eV": {"r²SCAN+rVV10": 1.22, "HSE06-D3(BJ)": 2.14}, "band_edges_from_the_vacuum_eV": {"r²SCAN+rVV10": {"highest_filled": -4.97, "lowest_empty": -3.75}, "HSE06-D3(BJ)": {"highest_filled": -5.58, "lowest_empty": -3.44}}, "dipole_e_Å": -0.2, "other_bonds_since_the_reactants": "O66–Ga81 parted"}, {"state": "the leaving gas", "is": "a molecule of C₂H₇N", "lengths_Å": {"H98–N116": 1.01}, "bonded_neighbours_Å": {"H98": "N116 1.01", "N116": "H98 1.01, C115 1.45, C117 1.45"}, "bader_charges_e": {"H98": 0.34, "N116": -1.03}, "homo_lumo_gap_eV": {"r²SCAN+rVV10": 5.15, "HSE06-D3(BJ)": 5.61}}]}, "structures": {"about": "Positions in Å of the reacting groups and the atoms that hold them, with the vacuum along +z. The slab is periodic in its plane, so two bonded atoms may be printed a cell apart. The minima and saddles are r²SCAN+rVV10's.", "the path's start": "Zn60 4.04 8.63 14.18; O61 2.77 8.69 15.66; O66 4.57 5.86 16.40; Zn75 1.84 10.31 15.19; O97 6.35 8.66 17.27; H98 3.14 8.66 16.64; Zr105 5.24 7.13 17.80; N107 7.39 5.99 17.93; C115 2.37 7.87 18.63; N116 3.58 8.48 18.11; C117 3.81 9.78 18.73; H118 2.18 6.90 18.17; H119 1.48 8.50 18.42; H120 2.41 7.73 19.72; H121 4.71 10.24 18.31; H122 2.97 10.46 18.55; H123 3.95 9.70 19.82; N125 4.97 6.37 19.72", "saddle 1": "Zn60 4.01 8.62 14.21; O61 2.75 8.68 15.67; O66 4.58 5.85 16.43; Zn75 1.86 10.30 15.19; O97 6.31 8.68 17.26; H98 3.13 8.64 16.77; Zr105 5.25 7.14 17.80; N107 7.39 6.00 17.92; C115 2.30 7.83 18.60; N116 3.49 8.46 18.04; C117 3.75 9.74 18.70; H118 2.10 6.87 18.11; H119 1.42 8.46 18.47; H120 2.42 7.64 19.68; H121 4.59 10.23 18.22; H122 2.88 10.40 18.63; H123 3.99 9.59 19.76; N125 4.98 6.48 19.75", "saddle 2": "Zn60 4.01 8.56 14.23; O61 2.80 8.61 15.71; O66 4.47 5.94 16.28; Zn75 1.94 10.21 15.13; O97 6.16 8.82 17.16; H98 3.24 9.20 17.25; Zr105 5.03 7.30 17.61; N107 7.17 6.16 17.82; C115 2.23 8.42 18.79; N116 3.48 8.95 18.24; C117 3.96 10.11 18.99; H118 1.88 7.58 18.18; H119 1.44 9.19 18.79; H120 2.38 8.08 19.81; H121 4.86 10.50 18.50; H122 3.20 10.89 19.01; H123 4.21 9.81 20.01; N125 4.67 6.56 19.51", "the path's end": "Zn60 4.05 8.62 14.18; O61 2.92 8.70 15.82; O66 4.30 6.18 16.14; Zn75 1.91 10.26 15.19; O97 5.83 8.94 17.06; H98 2.97 10.47 17.90; Zr105 4.20 7.93 17.25; N107 7.54 5.80 18.16; C115 2.10 9.36 19.32; N116 3.30 9.74 18.56; C117 4.30 10.35 19.44; H118 1.36 8.90 18.65; H119 1.63 10.23 19.79; H120 2.37 8.64 20.08; H121 5.14 10.70 18.85; H122 3.87 11.20 20.00; H123 4.65 9.61 20.16; N125 3.98 6.86 19.01"}, "notes_on_the_results": {"doubts": ["By the path's end, Zr105–N107 parted too. The equation doesn't show that, and the energies include it.", "Another proposed path, which might be lower, came to nothing in DFT. A fragment took another site first.", "At saddle 2 none of the step's own bonds is clearly forming or breaking: each is either well beyond a bond's length or little changed by the unstable mode, in which H98 moves most. So it's either a very loose saddle or that of another motion on the way, such as a group's turning. Values that rest on it are this path's, and a better path may lie lower.", "The step draws O66 and O61, which are to hold Zr105, from 4.3 to 2.9 Å apart. Its energies include any strain of that, and may be far lower at a closer pair."]}, "run_times": ["search for the lowest product with the learned potential PET-MAD and D3(BJ), 2 runs (132 to 142 atoms): 666 to 1,018 s each on 16 vCPUs (AMD EPYC).", "first guesses at the step's saddles with the learned potential PET-MAD and D3(BJ), 2 runs (132 to 142 atoms): 840 to 1,284 s each on 16 vCPUs (AMD EPYC).", "relaxations with a learned potential, and not DFT, 2 runs (122 to 132 atoms): 26 to 54 s each on one shared H100.", "checks of the proposed structures with the learned potential PET-MAD and D3(BJ), 3 runs (132 to 142 atoms): 77 to 356 s each on 8 vCPUs (AMD EPYC).", "r²SCAN+rVV10 relaxation in our DFT code, with the learned potential PET-MAD choosing the steps, 12 runs (105 to 132 atoms): 57 to 313 s each on 16 vCPUs (AMD EPYC, Intel Xeon).", "r²SCAN+rVV10 single point in our DFT code, with a search for lower electronic states, 17 runs (105 to 132 atoms): 68 to 383 s each on 16 vCPUs (AMD EPYC, Intel Xeon).", "r²SCAN+rVV10 relaxation of a molecule in our DFT code, with the learned potential PET-MAD choosing the steps (37 atoms): 56 s on 16 vCPUs (AMD EPYC).", "r²SCAN+rVV10 single point of a molecule in our DFT code, with a search for lower electronic states (37 atoms): 48 s on 16 vCPUs (AMD EPYC).", "search for the step's paths with the learned potential PET-MAD and D3(BJ) (132 atoms): 7,590 s on 16 vCPUs (AMD EPYC).", "searches for saddles and their ends with a learned potential, and not DFT, 3 runs (132 atoms): 26 to 651 s each on one shared H100.", "turning groups about their bonds, with no energies: 3 s on 4 vCPUs (AMD EPYC).", "r²SCAN+rVV10 search for saddles and their ends in our DFT code, with the learned potential PET-MAD choosing the steps (132 atoms): 3,692 s on 16 vCPUs (Intel Xeon).", "r²SCAN+rVV10 relaxation of a molecule in our DFT code, with the learned potential PET-MAD choosing the steps, 2 runs (10 atoms): 21 to 47 s each on 8 vCPUs (AMD EPYC, Intel Xeon).", "r²SCAN+rVV10 single point of a molecule in our DFT code, with a search for lower electronic states, 2 runs (10 atoms): 19 to 58 s each on 8 vCPUs (AMD EPYC, Intel Xeon).", "rev-vdW-DF2 single point of a molecule in our DFT code, with a search for lower electronic states (10 atoms): 15 s on 8 vCPUs (AMD EPYC).", "RPBE single point of a molecule in our DFT code, with a search for lower electronic states (10 atoms): 8 s on 8 vCPUs (AMD EPYC).", "HSE06-D3(BJ) single point of a molecule in our DFT code, with a search for lower electronic states (10 atoms): 19 s on 8 vCPUs (AMD EPYC).", "rev-vdW-DF2 single point in our DFT code, with a search for lower electronic states (132 atoms): 56 s on 16 vCPUs (AMD EPYC).", "RPBE single point in our DFT code, with a search for lower electronic states (132 atoms): 56 s on 16 vCPUs (Intel Xeon).", "HSE06-D3(BJ) single point in our DFT code, with a search for lower electronic states (132 atoms): 21 s on one H100.", "rev-vdW-DF2 single points on 5 structures in our DFT code, with a search for lower electronic states (132 atoms): 527 s on 16 vCPUs (AMD EPYC).", "RPBE single points on 5 structures in our DFT code, with a search for lower electronic states (132 atoms): 409 s on 16 vCPUs (Intel Xeon).", "HSE06-D3(BJ) single points on 5 structures in our DFT code, with a search for lower electronic states (132 atoms): 74 s on one H100.", "r²SCAN+rVV10 force constants by finite differences in our DFT code, 6 runs (122 to 132 atoms): 458 to 3,336 s each on 16 vCPUs (AMD EPYC, Intel Xeon, Intel Xeon Platinum 8259CL).", "r²SCAN+rVV10 force constants by finite differences in our DFT code (10 atoms): 179 s on 8 vCPUs (AMD EPYC)."]}